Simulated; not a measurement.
{"formula": "CaV2O6", "space_group": "C2/m", "property": "refractive index and optical absorption", "method": {"name": "r²SCAN by independent particles, moved to HSE06's gap, without excitons, local fields, phonons or spin–orbit coupling", "program": "dft", "known_error": "In our tests on 54 crystals with direct gaps over 1.2 eV, it missed the refractive index measured below the gap by 3% on average, while Abbe numbers were about a quarter too high, and absorption near the edge was often only half the measured."}, "notes": ["The onsets share the error of HSE06's gap. In our tests on 35 oxides of early transition metals to which it gave over 4 eV, HSE06's gap was always wider than the measured one, mostly an edge of absorption, by 1.0 eV on average.", "Coordinates of k are in the reciprocal axes of the conventional cell.", "The remaining notes are on the crystal's structure and ground state.", "In our tests on thirteen oxides of pentavalent V, the gap in r²SCAN was from 13% narrower than the measured one to 30% wider, and more often wider."], "caution": "The crystal's structure or ground state is in some doubt; see the notes after the results.", "values": {"refractive_index_at_long_wavelengths": 1.99, "electronic_permittivity": 3.96, "refractive_index_at_589_nm": 2.05, "refractive_index_at_589_nm_by_polarisation": {"along b": 2.0, "along c": 2.02, "perpendicular to the bc plane": 2.12}, "birefringence_at_long_wavelengths": 0.123, "birefringence_at_589_nm": 0.12, "abbe_number": 23, "onset_of_direct_absorption_at_1_per_μm_eV": 4.54, "onset_above_band_gap_eV": 0.03, "onset_of_direct_absorption_at_10_per_μm_eV": 4.72, "direct_absorption_at_589_nm_per_μm": 0, "efficiency_of_an_ideal_solar_cell_0.5_μm_thick_by_direct_absorption_percent": 0.0}, "structure": {"cell": {"a": 10.114, "b": 3.636, "c": 7.132, "beta": 103.49}, "sites": [["Ca", "2a", 0, 0, 0], ["V", "4i", 0.2363, 0, 0.6712], ["O", "4i", 0.0903, 0, 0.7284], ["O", "4i", 0.246, 0, 0.3964], ["O", "4i", 0.3601, 0, 0.8739]], "relaxed_in": "r²SCAN", "starting_structure": "a calculated one from the Materials Project"}, "ground_state": {"method": "r²SCAN", "program": "dft", "energy_above_hull_meV_per_atom": 0, "magnetic_order": "none"}, "notes_on_the_results": {"notes": ["Every transition is moved up by 1.30 eV, which makes the least direct gap 4.53 eV, as in HSE06. The band gap in HSE06 is 4.51 eV, and without phonons nothing is absorbed between the two.", "The transition across r²SCAN's least direct gap, at the zone-boundary point k = (1, 0, 0), is weak: its Kane energy 2|p|²/m is 0.42 eV, as a mean over polarisations. The first transition at that point whose mean Kane energy is 1 eV or more lies 1.70 eV higher.", "Some polarisation reaches 1 per μm at 4.53 eV, and at 4.69 eV all of them do, a spread of 0.16 eV.", "Up to 12 eV, the mean ε₂, smoothed, has peaks of 3.8 at 5.5 eV, 7.4 at 6.5 eV, 6.5 at 7.2 eV and 4.4 at 9.2 eV.", "The remaining notes are on the crystal's structure and ground state.", "Only estimates put some other structures of this formula higher, so one may still be lower. They rest partly on a stored DFT result in the DFT code's r²SCAN, and partly on a structure that a learned potential relaxed, and DFT didn't."]}, "run_times": {"this_property": ["HSE06 single point with band energies (9 atoms, 50 k-points, bands at 4 k-points): 18 s on 16 vCPUs (AMD EPYC).", "r²SCAN single point with independent-particle optics, 2 runs (9 atoms, 144 k-points): 7 s (1 k-point for the optics, 30 empty bands) and 2.3 min (43 empty bands) on 4 vCPUs (AMD EPYC).", "Together these used 15 vCPU-minutes."]}}